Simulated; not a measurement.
{"formula": "Au5As", "space_group": "P4/mmm", "property": "optical response and colour of a metal", "method": {"name": "r²SCAN", "program": "dft", "known_error": "In our tests on 21 metals, its reflectance near 633 nm missed the measured one by 4 percentage points in the median, but by 19 to 28 in copper, TiN and AuAl₂, and in an earlier test by 38 in VN."}, "notes": ["The spectrum is that of independent particles, without local fields or spin–orbit coupling. The free electrons' damping isn't calculated, but taken as 0.1 eV. The transitions between bands are smeared by 0.1 eV, and their lifetimes, which would smooth peaks and dips, are left out.", "A reflectance is a flat surface's at normal incidence, and the colour is that of its mirror reflection in daylight. They and ε are means over polarisations. The film is free-standing and has that mean ε, and the sunlight is AM1.5G. The sphere is far smaller than the wavelength, and a value for a range is a mean over photon energy.", "r²SCAN puts the filled d bands of Au too high, so any transitions from them begin too low, in a true metal by some tenths of an eV.", "The lowest plasmon is taken as the first energy at which ε₁ rises through zero with an ε₂ under 2, or under 5 if that zero is sharp. The strongest peak of energy loss can lie far higher. Over 8 eV ε₁ often grazes zero, so the plasmon can be many eV wide, and another zero could have counted. Its energy hasn't been tested against measurement."], "structure": {"cell": {"a": 2.868, "c": 13.038}, "sites": [["Au", "1a", 0, 0, 0], ["Au", "2g", 0, 0, 0.3274], ["Au", "2h", 0.5, 0.5, 0.1627], ["As", "1d", 0.5, 0.5, 0.5]], "relaxed_in": "r²SCAN", "starting_structure": "a calculated one from the Alexandria database"}, "values": {"unscreened_plasma_energy_of_free_electrons_eV": 7.25, "polarisation_of_plasmon_and_onset": "none, as they are those of the mean ε", "lowest_plasmon_eV": 10.57, "interband_onset_eV": null, "reflectance_percent": {"450 nm": 54, "550 nm": 69, "633 nm": 76, "650 nm": 78}, "permittivity_at_633_nm": {"ε1": -16, "ε2": 12}, "interband_ε2": {"0.5 eV": 34, "0.75 eV": 59, "1 eV": 58, "1.25 eV": 32, "1.5 eV": 24, "2 eV": 11, "3 eV": 9.3, "5 eV": 6.2}, "plasmonic_quality_−ε1/ε2_at_633_nm": 1.4, "colour_CIELAB": {"L*": 86, "a*": 0, "b*": 12, "C*": 12}, "sunlight_absorbed_by_an_opaque_piece_percent": 25, "daylight_through_a_10_nm_film_percent": 33, "width_of_hyperbolic_range_eV": 0.0, "absorption_of_a_small_sphere_in_water_um2_per_um3": {"400 to 700 nm": 21, "700 to 1350 nm": 2.3}, "mean_interband_ε2_from_800_to_2500_nm": 44}, "ground_state": {"method": "r²SCAN", "program": "dft", "energy_above_hull_meV_per_atom": 136, "magnetic_order": "none"}, "notes_on_the_results": {"notes": ["The mean ε₁ first rises through zero at 6.11 eV, but with an ε₂ of 5.5 that is too damped to count as a plasmon. The lowest zero that is sharp, or has little loss, is the plasmon at 10.57 eV.", "Up to 8 eV, the mean ε₂ of the transitions between bands has a local peak of 69 at 0.9 eV. It is already over 1 at 0.3 eV, the lowest energy that is looked at, so no onset is given. A clear window, in which it stays under 1 just above the plasmon, is looked for only where the plasmon lies under 5 eV.", "At 633 nm, depending on the polarisation, it reflects 79% across c and 69% along c, a contrast of 10 points.", "The absorption of a small sphere of it in water has no strong, clear peak between 0.5 and 5 eV, but rises to 71 μm² per μm³ by 5 eV. The sphere's plasmon needs ε₁ near −3.5 and a small ε₂.", "From 5.86 eV to 6.33 eV, ε₁ is negative for one polarisation and positive for another, and that is the widest of several such stretches. But to count as hyperbolic it has to be larger in size than ε₂ in both, and no such range is 0.05 eV wide. Within that stretch it comes nearest at 6.20 eV, where ε is 0.45 + 5.6i across c and −0.76 + 6.0i along c."]}, "run_times": {"this_property": ["r²SCAN single point with independent-particle optics (6 atoms, 576 k-points, 288-point k-mesh for the optics, 89 bands, k·p interpolation between the k-points): 33 s on 4 vCPUs (AMD EPYC)."]}}